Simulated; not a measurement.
{"formula": "Cs2CrH5", "space_group": "P4/mmm", "property": "Bader charges", "method": {"name": "r²SCAN, with Bader's analysis of the density", "program": "our DFT code", "known_error": "In our tests on over 100 crystals, our DFT code's and VASP's mean charges of an element differed by 0.01 e in the median, and by about 0.3 e at most, in perchlorates, where our DFT code's match a calculation with all the electrons."}, "notes": ["Sites are numbered by element in the order of the structure's list, and are given only where an element's atoms differ by 0.05 e or more.", "A Bader charge is not an oxidation state: in a salt it's usually smaller, and in an alloy it also counts how the atoms share the space.", "Our own script averages the atoms' charges, and gives any maximum of the density on a bond between two like atoms of a non-metal or metalloid to those atoms.", "The remaining notes are on the crystal's structure and ground state.", "r²SCAN can choose the wrong magnetic order, or give one to a crystal that really has none."], "caution": "The crystal's structure or ground state is in some doubt; see the notes after the results.", "values": {"mean_charges_e": {"Cs": 0.8, "Cr": 1.29, "H": -0.58}, "charges_of_unlike_sites_e": {"H1": -0.54, "H2": -0.59}, "mean_basin_volumes_Å3": {"Cs": 36.9, "Cr": 11.7, "H": 12.1}}, "structure": {"cell": {"a": 6.651, "c": 3.775}, "sites": [["Cs", "2e", 0, 0.5, 0.5], ["Cr", "1a", 0, 0, 0], ["H", "1b", 0, 0, 0.5], ["H", "4j", 0.185, 0.185, 0]], "relaxed_in": "r²SCAN", "starting_structure": "a calculated one, made by putting other elements into a structure from the Materials Project or the Crystallography Open Database and relaxing it with the learned potential PET-OMat"}, "ground_state": {"method": "r²SCAN", "program": "our DFT code", "energy_above_hull_meV_per_atom": 10, "magnetic_order": "antiferromagnetic"}, "notes_on_the_results": {"notes": ["The basins leave out 13% of the cell, where the density is under 0.001 electrons per bohr³.", "The remaining notes are on the crystal's structure and ground state.", "Without a U, the gap in r²SCAN of a compound with moments on an open d shell can be several times too narrow."]}, "run_times": {"this_property": ["Our DFT code, r²SCAN single point with Bader charges (16 atoms, 108 k-points, spin-polarised): 53 s on 4 vCPUs (Intel Xeon)."]}}